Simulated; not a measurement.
{"property": "core-level binding energies and their shifts (XPS)", "surface": "hydroxylated anatase TiO₂(001), with 4.7 terminal OH per nm²", "species": "XeF2 (xenon difluoride), adsorbed whole. 1 of its F is bonded to 1 Ti of the surface. It accepts 1 hydrogen bond.", "structure_from": "r²SCAN+rVV10 in our DFT code relaxed it, after a search with a learned potential. It's the lowest structure found in which the adsorbate stays whole, but the search also met a lower product of a reaction. In that functional it lies at -0.59 eV from the clean slab and the free adsorbate.", "series": ["Core levels after adsorption of fluorinating gases on hydroxylated anatase TiO₂(001), with 4.7 terminal OH per nm², changing the gas", "Core levels after adsorption of XeF2 on hydroxylated crystalline oxides, changing the oxide"], "slab": "The slab was cut from the bulk crystal, with 4 trilayers, of which the lowest 2 are held. Split water has opened every third row of its Ti–O–Ti bridges, at places that were sought with the learned potential PET-MAD and ranked in r²SCAN+rVV10. Its back has the same ending, which is held too. Here its cell has 12 H, 78 O, 36 Ti, Xe and 2 F in all, on 1.28 nm², which makes 0.78 of the added species per nm². The spacing of the opened rows is this cell's, and the slab leaves out the real clean face's reconstruction. One OH in six gives no hydrogen bond.", "definition": "A binding energy is the energy that takes one electron out of that atom's core shell, with the other electrons relaxed and the nuclei held, as in the main line of an X-ray photoelectron spectrum (XPS). It counts from the clean face's vacuum level, with the substrate's own lines held where they are on the clean face, as spectra are aligned in practice. A measured spectrum counts from the sample's Fermi level, and so lies several eV lower, so it's the distances between the lines here, the substrate's included, that compare with one. A shift is this line less the other, so that a positive one is a higher binding energy. Its initial-state part is the change in the depth of the shell's Kohn–Sham level without a hole, and its final-state part is the rest, which is negative where the hole is better screened. Satellites, multiplets and vibrations are left out.", "method": "Plane-wave PAW DFT in VASP 6.6.1, in r²SCAN, HSE06 and PBEsol, all on that one structure, with a cutoff of 450 eV, real-space projectors, Gaussian smearing of 0.05 eV, a shifted 2×2 mesh, and the Coulomb kernel cut off across the vacuum. The PAW files are H, O, Ti_sv, Xe_GW and F. Each energy is the difference of two self-consistent total energies, with and without the hole (ΔSCF). The hole is spherical and has no spin, and the rest of the core is frozen. The runs have no spin. The electron leaves the slab. Our own classical correction turns the thin slab, with a hole in every cell, into a thick solid with one hole. It treats the hole as a charge in a layered dielectric (after Komsa and Pasquarello, Phys. Rev. Lett. 110, 095505, 2013), whose permittivity is the slab's own answer to a field in r²SCAN. With a hole the bands' fillings are held, with few or no empty bands, so VASP's warnings of too few bands and of their order are expected. The energy is minimised until a step gains under 3 meV, or for at most 16 steps (twice, if those still gain over 30), in PBEsol from the ground state's orbitals, and then in each other functional from the last one's. That aims at the state which grows out of the ground state, though where the hole pulls an empty level down, electrons can drift into it. HSE06 took one point of that mesh, plus r²SCAN's change from there to the whole mesh. Charges are Bader's, from critic2, and count the hole's own. They're only a rough guide to a shift, since a hole makes its atom's basin swell, and the border between two atoms of one element moves easily. So a species' gain of Bader electrons overstates what the hole draws from the slab, most of all where its atom is bonded to the surface. A bond here is a distance within about 0.4 Å of the sum of two covalent radii.", "scale": "The calculation gives only differences, so each functional is made to match one measured line of each element, which no shift depends on: F 1s at 694.31 eV in HF gas (as given by Beach, 1985); Xe 3d5/2 at 676.7 eV in Xe gas (as given by Schippers et al., 2014); Ti 2p3/2 at 453.8 eV from the Fermi level in titanium (as given by the X-Ray Data Booklet), with HSE06 made to match r²SCAN on TiCl4 gas instead; O 1s at 539.9 eV in H2O gas (as given by Ozaki et al., 2016). ", "known_errors": "Our lab check was on OH, water and small molecules on oxides, half of them on TiO₂. r²SCAN missed 14 measured shifts between two lines of one element in one sample by 0.30 eV on average, or 11% of their mean size (HSE06 by 0.31 eV and PBEsol by 0.29 eV), and by 1.1 at most, and had the right sign in 14 of the 14 of 0.2 eV or more. It missed 4 distances between lines of unlike elements by 0.34 eV on average, or 0.16% (HSE06 by 0.26 eV and PBEsol by 0.53 eV), and by 0.5 at most. That met our own marks. It had no case like this one, with such a species on this sort of substrate, so these values' errors may be larger. A transition metal's own line in a compound is less sure: r²SCAN missed 6 measured shifts of Ti, Cr, Fe and Co between gases by 0.45 eV on average, or 18% (HSE06 by 0.30 eV). The scale of Ti is set in a metallic crystal, and carries over to other materials less well. On such scales r²SCAN's binding energies of gases were off from measurements by -0.1 to +0.1 eV for Sn, -1.2 to -0.3 eV for Ti, -1.1 to -0.3 eV for Cr, +0.3 to +0.4 eV for Fe and +0.2 to +0.9 eV for Co (at most 0.3%), and no other element was tested. A distance between such a line and another element's has that error too, and shifts between like compounds should be surer. On the molecules by which we chose the PAW files, r²SCAN's shifts differed on average from those of all-electron PySCF, whose whole core relaxes, by 0.03 eV for F (3%; 8 molecules; 0.01 eV in the final-state part alone), 0.04 eV for Xe (1%; 2 molecules; 0.05 eV in the final-state part alone), 0.09 eV for Ti (3%; 3 molecules; 0.10 eV in the final-state part alone) and 0.03 eV for O (2%; 8 molecules; 0.05 eV in the final-state part alone). In tests on a few insulators and semiconductors, a line moved by 0.03 eV on average and 0.16 at most with the holes twice as far apart, at the same coverage (21 holes, in PBEsol); by 0.03 eV on average and 0.10 at most with a thicker slab (9 holes, in PBEsol); by 0.01 eV on average and 0.08 at most with a finer k-mesh (15 holes, in PBEsol); by 0.03 eV on average and 0.13 at most with a cutoff of 600 eV and exact projectors (9 holes, in r²SCAN). Between our thin slabs of one compound, the distance of the substrate's own lines from each other varies by up to about 0.4 eV (0.7 in SrTiO₃). No shift of a surface species from a free molecule was checked against measurements, and such a one also has the error of the face's vacuum level. The lines are for this coverage, and include the field of the species in the other cells. In three PBEsol tests outside metals, a quarter of the coverage moved a line by 0.14 to 0.37 eV, or 14 to 27% of the species' change to the vacuum level. A line also depends on its structure: bonds 0.02 Å shorter moved one molecule's Hf 4f by 0.22 eV.", "substrate": {"about": "Its own lines are of a hole on one atom near the clean slab's middle, which is only 5 Å under its outermost atoms, moved by their initial-state shifts to the mean of that element's atoms there.", "binding_energy_eV": {"Ti 2p3/2": {"r²SCAN": 463.5, "HSE06": 463.84, "PBEsol": 463.03}, "O 1s": {"r²SCAN": 535.65, "HSE06": 535.76, "PBEsol": 535.69}}, "standard_deviation_of_those_atoms'_levels_in_r²SCAN_eV": {"Ti": 0.06, "O": 0.12}, "electronic_permittivity_in_the_slab's_middle_in_r²SCAN": 5.6, "change_of_the_vacuum_level_from_the_clean_face's_in_r²SCAN_eV": -0.25}, "lines": [{"line": "F 1s", "atom": "F1", "which_is": "F in XeF2, bonded to Xe, and to Ti of the surface", "atoms_like_it_with_itself": 1, "bond_lengths_ang": {"Xe": [2.02], "surface Ti": [2.48]}, "height_over_the_clean_face's_outermost_heavy_atom_ang": 0.7, "doubt": "Its energy was slow to settle, probably as electrons drifted into a level that the hole pulls down. So every functional's value may include some or all of that transfer, and a measured line may be split, or lie higher. ", "binding_energy_eV": {"r²SCAN": 690.67, "HSE06": 690.68, "PBEsol": 690.64}, "shifts": [{"from": "free XeF2's F bonded to Xe", "eV": {"r²SCAN": -0.68, "HSE06": -0.54, "PBEsol": -0.82}, "initial-state_part_in_r²SCAN_eV": 1.05, "final-state_part_in_r²SCAN_eV": -1.73}], "in_r²SCAN": {"bader_charge_without_and_with_the_hole_e": [-0.61, 0.0], "species'_gain_of_bader_electrons_with_the_hole": 0.23, "correction_for_the_hole's_images_already_included_eV": 2.69}}, {"line": "Xe 3d5/2", "atom": "Xe2", "which_is": "Xe in XeF2, bonded to 2 F", "atoms_like_it_with_itself": 1, "bond_lengths_ang": {"F": [2.01, 2.02]}, "height_over_the_clean_face's_outermost_heavy_atom_ang": 1.5, "doubt": "Its energy was slow to settle, probably as electrons drifted into a level that the hole pulls down. So every functional's value may include some or all of that transfer, and a measured line may be split, or lie higher. ", "binding_energy_eV": {"r²SCAN": 678.02, "HSE06": 678.55, "PBEsol": 677.84}, "shifts": [{"from": "free XeF2's Xe bonded to 2 F", "eV": {"r²SCAN": -1.6, "HSE06": -1.28, "PBEsol": -1.64}, "initial-state_part_in_r²SCAN_eV": 0.53, "final-state_part_in_r²SCAN_eV": -2.13}], "in_r²SCAN": {"bader_charge_without_and_with_the_hole_e": [1.22, 1.51], "species'_gain_of_bader_electrons_with_the_hole": 0.44, "correction_for_the_hole's_images_already_included_eV": 2.61}}, {"line": "F 1s", "atom": "F3", "which_is": "F in XeF2, bonded to Xe", "atoms_like_it_with_itself": 1, "bond_lengths_ang": {"Xe": [2.01]}, "hydrogen_bonds": ["accepted from O, 1.86 Å from the H"], "height_over_the_clean_face's_outermost_heavy_atom_ang": 2.2, "doubt": "Its energy was slow to settle, probably as electrons drifted into a level that the hole pulls down. So every functional's value may include some or all of that transfer, and a measured line may be split, or lie higher. ", "binding_energy_eV": {"r²SCAN": 690.62, "HSE06": 690.68, "PBEsol": 690.6}, "shifts": [{"from": "free XeF2's F bonded to Xe", "eV": {"r²SCAN": -0.73, "HSE06": -0.54, "PBEsol": -0.86}, "initial-state_part_in_r²SCAN_eV": 0.96, "final-state_part_in_r²SCAN_eV": -1.69}], "in_r²SCAN": {"bader_charge_without_and_with_the_hole_e": [-0.6, 0.02], "species'_gain_of_bader_electrons_with_the_hole": 0.29, "correction_for_the_hole's_images_already_included_eV": 2.79}}, {"line": "Ti 2p3/2", "atom": "Ti4", "which_is": "surface Ti bonded to 5 O, and to F of the species", "atoms_like_it_with_itself": 1, "bond_lengths_ang": {"O": [1.82, 1.84, 1.91, 1.93, 1.94], "species F": [2.48]}, "height_over_the_clean_face's_outermost_heavy_atom_ang": -1.6, "binding_energy_eV": {"r²SCAN": 463.42, "HSE06": 463.7, "PBEsol": 462.99}, "shifts": [{"from": "the substrate's own line", "eV": {"r²SCAN": -0.08, "HSE06": -0.14, "PBEsol": -0.04}, "initial-state_part_in_r²SCAN_eV": -0.3, "final-state_part_in_r²SCAN_eV": 0.22}], "in_r²SCAN": {"bader_charge_without_and_with_the_hole_e": [2.32, 2.12], "correction_for_the_hole's_images_already_included_eV": 2.29}}], "agreement_of_the_functionals": {"shifts_whose_sign_they_agree_on": 3, "shifts_whose_sign_they_disagree_on": 0, "other_shifts_within_0.1_eV_of_zero_in_one_or_more": 1, "their_mean_span": "0.26 eV, or 34% of the shifts' mean size"}, "clean_face's_top_atoms'_binding_energies_in_r²SCAN_eV": ["Ti bonded to 5 O, 1.7 Å deep: 463.21"], "structure": {"about": "In Å, with z along the outward normal. The atoms with lines are numbered, and the rest of the species and the slab's nearest atoms follow.", "cell_ang": [[11.325, 0.0, 0.0], [0.0, 11.325, 0.0], [0.0, 0.0, 24.0]], "atoms": ["F1 0.00 0.00 0.00", "Xe2 0.85 1.66 0.78", "F3 1.81 3.28 1.50", "Ti4 -0.71 0.00 -2.38", "O -0.74 -1.71 -1.75", "O -0.82 1.74 -1.76", "H 2.70 4.05 0.06", "O 1.16 0.06 -2.79", "O -0.72 -0.02 -4.31", "O -2.61 -0.01 -2.78", "O 3.16 4.33 -0.75", "Ti 1.14 0.00 -4.75", "Ti -2.59 0.00 -4.73", "O 3.04 1.65 -1.67", "Ti -0.74 -3.38 -2.32", "O -0.60 4.34 -0.75", "Ti -0.74 3.43 -2.27"]}, "run_times": ["the ground state of a slab in VASP, in PBEsol and then r²SCAN, with its answer to a field (129 atoms): 1,222 s on 16 vCPUs (Intel Xeon).", "the ground state of a slab in VASP, in PBEsol and then r²SCAN and then HSE06 (129 atoms): 2,827 s on 16 vCPUs (AMD EPYC).", "a core hole of a slab in VASP, in PBEsol and then r²SCAN, 4 runs (129 atoms): 641 to 1,273 s each on 16 vCPUs (AMD EPYC).", "a core hole of a slab in VASP, in PBEsol and then r²SCAN and then HSE06, 4 runs (129 atoms): 2,257 to 3,996 s each on 16 vCPUs (AMD EPYC, Intel Xeon)."]}